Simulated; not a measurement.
{"formula": "BaPdO3", "space_group": "R-3m", "property": "orbital make-up of the electronic states", "method": {"name": "r²SCAN, with Löwdin's projections of the states", "program": "our DFT code", "known_error": "In our tests on 61 crystals, our DFT code and VASP agreed within 0.05 eV on a centre and 1 point on a share nine times in ten, but another choice of orbitals often changes a share by 10 to 60% of itself, and typically moves a centre by 0.1 eV, or by 0.3 for an early metal's d and 0.7 for a metal's p."}, "notes": ["Our DFT code projects the states on free atoms' orbitals, made orthogonal by Löwdin's method, and our own script averages over energy, so counts and shares are approximate.", "A shell's centre is the mean energy of the middle 80% of its filled states, over all its element's atoms, and its marks are the means around their 10% and 90% points. Its count includes its share of the bonds, so a formally empty shell has one too.", "What a shell has below the lowest energy that is counted, as in the 2s bands of N, O and F, is left out, so its count can be short.", "Energies are from the valence-band top, and states are counted down to −12 eV, or −17 for Ba 5p. A shell may have gaps between its marks, so its centre is a mean and needn't be a level. Weight in a distant band can pull a mark far out, and the centre too.", "The shares of the highest filled and the lowest empty state are means over any states that are degenerate with them. Those within 0.3 eV can differ, since a flatter band nearby can outweigh that state.", "The rest of the states lies in shells that aren't named, such as most elements' outer s, or in no orbital, as between the atoms. Most metals' empty p shells aren't projected on, so their neighbours' counts and shares take in part of that weight.", "The empty d shell of Ba is projected on for the shares, and not for the counts.", "The d shell of Ba is wide enough to take in part of the neighbours' states, so its weight in the filled states can be too high.", "These states are calculated without spin–orbit coupling, which would split Ba 5p."], "caution": "The crystal's structure or ground state is in some doubt; see the notes after the results.", "values": {"filled_shells": {"Ba 5p": {"electrons_per_atom": 5.9, "centre_eV": -11.26, "lower_mark_eV": -11.5, "upper_mark_eV": -10.4}, "Pd 4d": {"electrons_per_atom": 7.9, "centre_eV": -4.19, "lower_mark_eV": -6.4, "upper_mark_eV": -0.7}, "O 2p": {"electrons_per_atom": 5.0, "centre_eV": -2.79, "lower_mark_eV": -5.9, "upper_mark_eV": -0.7}}, "shares_within_0.3_eV_of_the_valence_band_top_percent": {"O 2p": 63, "Pd 4d": 31, "Ba 5d": 3, "the rest": 4}, "shares_within_0.3_eV_of_the_conduction_band_bottom_percent": {"O 2p": 45, "Pd 4d": 45, "Ba 5d": 2, "the rest": 8}, "shares_of_the_highest_filled_state_percent": {"O 2p": 66, "Pd 4d": 29, "Ba 5d": 1, "the rest": 4}, "shares_of_the_lowest_empty_state_percent": {"Pd 4d": 47, "O 2p": 40, "Ba 5d": 3, "the rest": 11}}, "structure": {"cell": {"a": 5.758, "c": 22.634}, "sites": [["Ba", "3a", 0, 0, 0], ["Ba", "6c", 0, 0, 0.2289], ["Pd", "3b", 0, 0, 0.5], ["Pd", "6c", 0, 0, 0.3833], ["O", "9e", 0.5, 0, 0], ["O", "18h", 0.1511, 0.8489, 0.5592]], "relaxed_in": "r²SCAN", "starting_structure": "a calculated one from the Alexandria database"}, "ground_state": {"method": "r²SCAN", "program": "our DFT code", "energy_above_hull_meV_per_atom": 57, "magnetic_order": "none"}, "notes_on_the_results": {"notes": ["The highest energy at which Ba 5p holds most of the states is −10.98 eV, and the next band begins 4.05 eV above that.", "The remaining notes are on the crystal's structure and ground state.", "The crystal lies 57 meV per atom above another structure of this formula, one built by analogy with a form of BaMnO₃, in space group P6_3cm.", "In our tests on compounds of Rh, Ir, Pd, Pt or Au with oxygen or a halogen, so narrow a gap in r²SCAN was typically 45 to 65% narrower than HSE06's, which may itself be too wide."]}, "run_times": {"this_property": ["Our DFT code, r²SCAN single point with density of states, 2 runs (15 atoms, 6×6×6 k-mesh, 12×12×12 k-mesh for the density of states): 26 to 40 s each on 16 vCPUs (Intel Xeon).", "Of these, the runs added for the analysis of the shells (methods run: r²SCAN) used 11 vCPU-minutes.", "Of these, the runs added for the analysis of the band edges (methods run: r²SCAN) used 6.9 vCPU-minutes.", "A calculation may also rest on runs that weren't added for it."]}}